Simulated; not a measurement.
{"formula": "LaPt2Ge", "space_group": "Cmcm", "property": "relaxed structure and formation energy", "method": {"name": "r²SCAN", "program": "our DFT code", "known_error": "On alloys and other crystals with few anions or none in our tests, it missed measured formation enthalpies by 0.05 eV per atom and volumes by 1.5% on average. Its competing phases and elements may have used any of our builds. Put on one zero, their energies agreed within 0.13 meV per atom in nine of ten, but about one magnetic run in fifty ended in another state."}, "notes": ["A learned potential took the relaxation's first steps, and DFT finished it. No distortion of lower symmetry was looked for, except any that an order of spins or orbitals brings, so the crystal may be unstable against one.", "The values with spin–orbit coupling rest on a further run, with no atom moved. All the others leave it out. In our tests on six compounds, our DFT code and VASP differed by 0.01 eV per atom on average in the coupling's effect on the formation energy.", "The hull is built from a list of measured and predicted phases of these elements, in the same method. Most of those were relaxed by a learned potential and then loosely by DFT, which in a few left the potential's cell as it was.", "In our tests the cohesive energies of 22 transition metals missed by 0.4 eV per atom on average, and a compound carries its elements' errors in proportion.", "The states at the Fermi level are averaged over about 0.1 eV.", "A label such as Pt1 counts that element's sites, in the structure's order.", "The formation energy is relative to double hcp La, fcc Pt and diamond Ge."], "caution": "Some of these results are doubtful; see the notes after them.", "structure": {"cell": {"a": 4.172, "b": 18.788, "c": 4.229}, "sites": [["La", "4c", 0, 0.101, 0.25], ["Pt", "4c", 0, 0.4546, 0.25], ["Pt", "4c", 0, 0.7512, 0.25], ["Ge", "4c", 0, 0.3234, 0.25]], "relaxed_in": "r²SCAN", "before_relaxation": {"source": "a guess, made by putting other elements into another crystal's structure, and relaxing or resizing it with learned potentials", "space_group": "Cmcm", "cell": {"a": 4.136, "b": 18.759, "c": 4.243}, "sites": [["La", "4c", 0, 0.0974, 0.25], ["Pt", "4c", 0, 0.4547, 0.25], ["Pt", "4c", 0, 0.7495, 0.25], ["Ge", "4c", 0, 0.324, 0.25]]}}, "values": {"formation_energy_eV_per_atom": -1.086, "energy_above_hull_meV_per_atom": 11, "cohesive_energy_eV_per_atom": 5.88, "band_gap_eV": 0.0, "states_at_fermi_level_per_eV_per_atom": 0.62, "unenhanced_sommerfeld_coefficient_mJ_per_K2_per_mol_of_atoms": 1.46, "density_g_per_cm3": 12.06, "volume_Å3_per_atom": 20.72, "magnetic_order": "none", "formation_energy_with_spin_orbit_eV_per_atom": -1.059, "band_gap_with_spin_orbit_eV": 0.0, "states_at_fermi_level_with_spin_orbit_per_eV_per_atom": 0.65, "dimensions_of_bonding": 3, "is_polar": false, "nearest_neighbours_Å": {"Pt–Ge": 2.46, "La–Pt": 3.15}, "neighbours": {"La": "10 Pt at 3.15 to 3.51 Å and 4 Ge at 3.29 Å", "Pt1": "1 Ge at 2.46 Å, 2 Pt at 2.72 Å and 6 La (4 at 3.15 and 2 at 3.45 Å)", "Pt2": "4 Ge (2 at 2.49 and 2 at 2.54 Å), 4 Pt at 2.97 Å and 4 La (2 at 3.49 and 2 at 3.51 Å)", "Ge": "5 Pt (1 at 2.46, 2 at 2.49 and 2 at 2.54 Å) and 4 La at 3.29 Å"}, "lowest_mixture_of_other_formulas": [{"formula": "LaPt2Ge2", "space_group": "P2_1/c", "share_of_atoms": 0.547, "formation_energy_eV_per_atom": -1.045, "structure_is_from": "the Materials Project"}, {"formula": "La7Pt16", "space_group": "I-42m", "share_of_atoms": 0.359, "formation_energy_eV_per_atom": -1.148, "structure_is_by_analogy": true}, {"formula": "LaPtGe", "space_group": "I4_1md", "share_of_atoms": 0.094, "formation_energy_eV_per_atom": -1.206, "structure_is_from": "the Materials Project"}], "energy_above_that_mixture_meV_per_atom": 11}, "notes_on_the_results": {"notes": ["Learned potentials relaxed some other structures of this formula and put them higher, and DFT didn't calculate them, so one may still be lower. The nearest is in space group Pnma, and is estimated to lie about 35 meV per atom higher.", "The relaxed crystal is itself among the listed phases, one built by analogy with a form of LaRh₂Ge.", "No lower state came from starting with parallel or opposed spins."]}, "run_times": {"relaxation_and_ground_state": ["The learned potential PET-MAD, first guess at the structure, which DFT may not use (8 atoms): 10 s on 4 vCPUs (Intel Xeon).", "Our DFT code, r²SCAN single point, 9 runs (8 atoms): from 14 s (288 k-points, light settings) to 38 s (540 k-points) on 4 vCPUs (Intel Xeon), summing to 3.6 min.", "Our DFT code, r²SCAN single point, 4 runs (16 atoms, spin-polarised, light settings): from 10 s (100 k-points) to 22 s (120 k-points) on 16 vCPUs, summing to 64 s.", "Our DFT code, r²SCAN relaxation (8 atoms, 280 k-points, 6 steps): 8 s on 16 vCPUs (AMD EPYC).", "Our DFT code, r²SCAN single point with band energies (8 atoms, 320 k-points, bands at 254 k-points): 5 s on 16 vCPUs (AMD EPYC).", "Our DFT code, r²SCAN single point with density of states (8 atoms, 100 k-points, 800-point k-mesh for the density of states): 44 s on 4 vCPUs (Intel Xeon).", "Our DFT code, r²SCAN+SOC single point with density of states (8 atoms, 100 k-points, 800-point k-mesh for the density of states): 26 s on 16 vCPUs (Intel Xeon).", "Together these used 46 vCPU-minutes."]}}